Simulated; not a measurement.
{"formula": "TaWO5", "space_group": "C2/c", "property": "effective masses", "method": {"name": "r²SCAN+U without spin–orbit coupling or phonons, as the bare bands' conductivity masses, averaged over each edge's carriers at 300 K", "program": "The DFT code and BoltzTraP2 26.3.1"}, "notes": ["A carrier's mass is the harmonic mean over directions.", "The distance to the next band is the least at one k-point, among the states within 0.1 eV of the edge.", "Spin–orbit coupling on its heavy atoms can change the masses markedly.", "The moments are held in their order, which a real crystal may have lost at 300 K. Another order, even of nearly the same energy, can halve or double a heavy mass.", "Values are capped at 50 mₑ. A heavier mass is only rough, and the interpolation's noise can make it far too light.", "These masses can depend strongly on the U, and with the same U two codes differed by a quarter in one of our tests. Real carriers in such a crystal may hop as small polarons, which are left out.", "The remaining notes are on the crystal's structure and ground state.", "The gap in r²SCAN+U may be too narrow, but a U on Mo or W can also open a gap in a crystal that is really a metal.", "The magnetic orders were compared without spin–orbit coupling, which is strong on W, and can change which is lowest.", "r²SCAN+U can choose the wrong magnetic order, or give one to a crystal that really has none.", "A U can give moments to a compound with one d electron that really has none, as it does the metal SrVO₃, and VO₂, whose ions really pair."], "caution": "Some of these results are doubtful; see the notes after them.", "structure": {"cell": {"a": 8.409, "b": 6.267, "c": 7.117, "beta": 114.77}, "sites": [["Ta", "4e", 0, 0.4714, 0.25], ["W", "4a", 0, 0, 0], ["O", "4e", 0, 0.1437, 0.25], ["O", "8f", 0.0148, 0.3158, 0.9545], ["O", "8f", 0.244, 0.0287, 0.6309]], "relaxed_in": "r²SCAN+U (U = 3 eV on W)", "starting_structure": "a calculated one from the Alexandria database"}, "values": {"electron_mass_mₑ": 0.63, "electron_masses_by_direction_mₑ": {"normal to the bc plane": 0.32, "along b": 0.88, "along c": 2.0}, "electron_density_of_states_mass_mₑ": 1.9, "effective_density_of_conduction_states_at_300_K_per_cm3": 6.7e+19, "distance_to_the_next_conduction_band_of_its_spin_eV": 0.0, "hole_mass_mₑ": 3.3, "hole_masses_by_direction_mₑ": {"along c": 1.4, "along b": 5.0, "normal to the bc plane": "over 50"}, "hole_density_of_states_mass_mₑ": 7.3, "effective_density_of_valence_states_at_300_K_per_cm3": 4.9e+20, "distance_to_the_next_valence_band_of_its_spin_eV": 0.0}, "ground_state": {"method": "r²SCAN+U", "program": "dft", "energy_above_hull_meV_per_atom": 29, "magnetic_order": "antiferromagnetic"}, "notes_on_the_results": {"notes": ["Two bands of one spin meet at the conduction bottom.", "Holes: 1.44 mₑ along c, 5.00 along b and 230 normal to the bc plane, with a harmonic mean of 3.35. Their density-of-states mass, with all bands and valleys, is 7.27 mₑ. At the edge's own wavevector, the next band of its spin lies 0.03 eV lower. Among the states within 0.1 eV of the edge, that vertical distance falls to zero.", "The magnetic cell is twice as large as the crystal's primitive cell. That folds the bands, so the next band can be the same one, brought from another wavevector.", "The remaining notes are on the crystal's structure and ground state.", "Two compounds that might be among its lowest competing phases, W₈O₂₁ (from the Materials Project, space group Pbam, with 116 atoms in its primitive cell) and W₂₅O₇₃ (from the Materials Project, space group P2/c, with 196 atoms in its primitive cell), went uncalculated, so the energy above the hull may be too low."], "on_the_method": {"known_error": "We have no test on magnets or on bands as narrow as its holes', whose masses depend strongly on the functional and the U, and whose real carriers often hop as small polarons."}}, "run_times": {"this_property": ["r²SCAN+U single point with band energies, 7 runs (28 atoms, 120 k-points, spin-polarised): from 24 s (bands at 1 k-point) to 11 min (bands at 320 k-points) on 16 vCPUs, summing to 23 min.", "BoltzTraP2, band interpolation and Boltzmann transport (28 atoms, 10 bands, 813 irreducible k-points): 43 s on 4 vCPUs (AMD EPYC).", "Together these used 6.1 vCPU-hours."]}}